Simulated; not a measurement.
{"formula": "Cs3Ag2F9", "space_group": "P-3m1", "property": "effective masses", "method": {"name": "r²SCAN without spin–orbit coupling or phonons, as the bare bands' conductivity masses, averaged over each edge's carriers at 300 K", "program": "The DFT code and BoltzTraP2 26.3.1"}, "notes": ["A carrier's mass is the harmonic mean over directions.", "The distance to the next band is the least at one k-point, among the states within 0.1 eV of the edge.", "The moments are held in their order, which a real crystal may have lost at 300 K. Another order, even of nearly the same energy, can halve or double a heavy mass.", "Values are capped at 50 mₑ. A heavier mass is only rough, and the interpolation's noise can make it far too light.", "The remaining notes are on the crystal's structure and ground state.", "r²SCAN can choose the wrong magnetic order, or give one to a crystal that really has none."], "caution": "Some of these results are doubtful; see the notes after them.", "structure": {"cell": {"a": 6.258, "c": 7.91}, "sites": [["Cs", "1a", 0, 0, 0], ["Cs", "2d", "1/3", "2/3", 0.3618], ["Ag", "2d", "1/3", "2/3", 0.8529], ["F", "3e", 0.5, 0, 0], ["F", "6i", 0.1811, 0.8189, 0.7032]], "relaxed_in": "r²SCAN", "starting_structure": "a calculated one from the Alexandria database"}, "values": {"electron_mass_mₑ": 3.5, "electron_masses_by_direction_mₑ": {"in the ab plane": 2.4, "along c": "over 50"}, "electron_density_of_states_mass_mₑ": 7.9, "effective_density_of_conduction_states_at_300_K_per_cm3": 5.6e+20, "conduction_bottom_at": "L", "distance_to_the_next_conduction_band_of_its_spin_eV": 0.17, "hole_mass_mₑ": 9.2, "hole_masses_by_direction_mₑ": {"in the ab plane": 6.3, "along c": "over 50"}, "hole_density_of_states_mass_mₑ": 11, "effective_density_of_valence_states_at_300_K_per_cm3": 9.7e+20, "valence_top_at": "K", "distance_to_the_next_valence_band_of_its_spin_eV": 0.0}, "ground_state": {"method": "r²SCAN", "program": "dft", "energy_above_hull_meV_per_atom": 25, "magnetic_order": "antiferromagnetic"}, "notes_on_the_results": {"notes": ["Electrons, whose edge lies at L: 2.38 mₑ in the ab plane and 53 along c, with a harmonic mean of 3.49. Their density-of-states mass, with all bands and valleys, is 7.94 mₑ. At the edge's own wavevector, the next band of its spin lies 0.39 eV higher. Among the states within 0.1 eV of the edge, that vertical distance falls to about 0.17 eV.", "Holes, whose edge lies at K: 6.30 mₑ in the ab plane and 130 along c, with a harmonic mean of 9.23. Their density-of-states mass, with all bands and valleys, is 11.4 mₑ. At the edge's own wavevector, the next band of its spin lies 0.25 eV lower. Among the states within 0.1 eV of the edge, that vertical distance falls to zero.", "The gap of these bands, 1.30 eV, is well under HSE06's, 2.89, so their edges may be other states than the real ones, or have other shapes.", "The remaining notes are on the crystal's structure and ground state.", "Without a U, the gap in r²SCAN of a compound with moments on an open d shell can be several times too narrow."], "on_the_method": {"known_error": "We have no test on magnets or on bands as narrow as its electrons' and holes', whose masses depend strongly on the functional, and whose real carriers often hop as small polarons."}}, "run_times": {"this_property": ["r²SCAN single point with band energies, 4 runs (14 atoms, 144 k-points, spin-polarised): from 26 s (bands at 149 k-points) to 85 s (bands at 320 k-points) on 16 vCPUs (Intel Xeon), summing to 3.4 min.", "BoltzTraP2, band interpolation and Boltzmann transport (14 atoms, 8 bands, 140 irreducible k-points): 4 s on 4 vCPUs (AMD EPYC).", "Together these used 54 vCPU-minutes."]}}